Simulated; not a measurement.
{"reaction": "[Ru(NO₃)₂(H₂O)₄]⁺ + NO₃⁻ ⇌ [Ru(NO₃)₃(H₂O)₃] + H₂O", "what": "Binding of NO₃⁻, to give Ru(III) with 3 × nitrate, at a net charge of 0", "ligand": {"name": "nitrate", "as_a_neutral_molecule": "HNO₃", "SMILES_without_its_movable_protons,_and_with_its_donors_numbered": "[O-:1][N+]([O-:2])=[O:3]"}, "about": "An equilibrium in water at 25 °C and infinite dilution, of the sort that decides what wet etches, cleans and polishes dissolve and keep in solution. A complex here has one central atom, and is given in its lowest form found, with whatever number of bound waters that has. Ions and ligands are crossed to fill series, so many of these species would really precipitate, polymerise or react further, or form too slowly to be seen, and none of that is considered.", "series": ["Binding of NO₃⁻, to give M(III) with 3 × nitrate, at a net charge of 0", "Binding of L, with a charge of −1, to give Ru(III) with 3 × L, at a net charge of 0", "Binding of NO₃⁻, to give Ru(III) with n × nitrate, at a net charge of +3 − n"], "method": {"solvent": "There are two models of the water, both inside a continuum. The fuller one gives each solute 12 explicit outer waters, beyond any that are bound to its centre. The other has no outer waters. The continuum has no hydrogen bonds, and hydrates small or highly charged ions too weakly, so without outer waters a reaction that neutralises charge is often too favourable by many powers of ten.", "structures": "The learned potential OrbMol-v2, with a cheap continuum and corrections from DFT, searched the number of bound waters, the donors, the protons' places, the shape and the conformation. The lowest forms were then relaxed in B3LYP-D4 by PySCF, in C-PCM water with SMD's radii, with def2-SVP on H to F, def2-TZVP on heavier atoms (less the main groups' f functions), and diffuse functions on N, chalcogens and halogens. They were ranked by their free energy in ωB97M-V, the main method, less 8 kJ/mol for each bound water, which is our estimate of its gain from outer waters. The lowest was given outer waters, as were any close second and any likely form with one or two more bound waters, which may last only among outer ones. The lowest of those was then taken, by that method and the potential's vibrations, or by DFT's own where those were in doubt. It's used in every method. The model with no outer waters uses the form from which that cluster was begun, which needn't be its own lowest. Except under its clusters, a species is described below as it is with no outer waters.", "outer_waters": "The learned potential searched about 250 arrangements of the outer waters on that form, and B3LYP-D4 relaxed the whole of the likeliest cluster in which the solute keeps its protons and ligands. Its vibrations are from one-sided differences of DFT's forces, less the potential's estimate of their anharmonic error. A solute X has the chemical potential of X(H₂O)₁₂, less that of (H₂O)₁₂ at a twelfth of the liquid's concentration. One minimum so stands for the liquid's many arrangements. Bound waters may come off as it relaxes, which leaves more than 12 outer ones, and those further ones are subtracted at water's own chemical potential. The solute's conformation isn't searched again among the waters, so it may keep an inner hydrogen bond that they would really open. A free ligand, or an ion with only water's ligands, usually has the mean of two or three independent searches. Any CCSD(T) value with outer waters is ωB97M-V's, plus what CCSD(T) changes in the reaction without them, in which each proton is for this counted as H₃O⁺ less H₂O. There is none if a species has another form among the waters.", "free_energies": "All methods share the terms for nuclear motion: a rigid rotor with B3LYP-D4's unscaled harmonic vibrations, from differences of its forces, with Grimme's free-rotor entropy for modes under about 100 cm⁻¹. Small imaginary wavenumbers, which waters' nearly free turns often give, count as real. The terms include the spin's multiplicity and the symmetry number, which for a complex and its clusters is that of its donors on the nearest ideal polyhedron, halved if it's chiral and its ligand isn't. A linear complex has the whole molecule's, if that is larger. Other forms, conformers and orbital degeneracy aren't counted. Solutes are at 1 mol/L, and water is the pure liquid.", "energies": "Final energies are single points by PySCF, in the def2-TZVPD basis with density fitting, in SMD's continuum of water at 25 °C, with SMD18's radii for Br and I and at least 2 Å for each metal. Elements past Kr have def2's scalar-relativistic core potentials, and there is no other relativity, no spin–orbit coupling and no counterpoise correction. The second continuum is C-PCM, with 1.2 times the van der Waals radii (1.32 Å for H, and at least 2.4 Å for metals) and no surface tensions. The values in a vacuum are on the same structures. There most ions with two or more negative charges don't bind their last electrons, which only the basis holds in. Open shells are unrestricted. Several fillings of the centre's open shell were tried where its levels lie close.", "water": "With outer waters, a water molecule's chemical potential is the step from (H₂O)₁₂ to (H₂O)₁₃, by the means of about 16 searches of each. Without them, it's that of one molecule in the continuum, at 55.34 mol/L.", "properties": "Charges, spins and Wiberg's bond orders are of ωB97M-V's orbitals in SMD, in intrinsic atomic orbitals that are built on the free atoms' Hartree–Fock orbitals. The frontier levels are that calculation's too, where the lowest empty one is often a diffuse state, and the dipole is about the centre of mass.", "tests": "Of 464 species that were searched again with twice the starts, 13 came out over 14 kJ/mol lower with outer waters, which is 2.5 powers of ten in a constant, and 13 as much higher. The largest fall was 25 kJ/mol. Of 925 searches of outer waters on ions that had several, 1 ended over 25 kJ/mol above their middle one, or the lower of two. Such a stray is left out, but wouldn't be noticed in a complex with a ligand, which nearly always has only one. In 189 reactions with no outer waters, ωB97M-V/def2-QZVPPD was 2.9 kJ/mol from the main method on average (4.2% of their free energies' mean size). In 189 reactions with no outer waters, ωB97M-V by Psi4 was 0.9 kJ/mol from the main method on average (1.3% of their free energies' mean size).", "runs": "The runs below include those on rival forms, whose warnings needn't apply to the forms that are used."}, "results": [{"model": "with 12 outer waters", "equation": "[Ru(NO₃)₂(H₂O)₄]⁺ + NO₃⁻ ⇌ [Ru(NO₃)₃(H₂O)₃] + H₂O", "known_error": "Against 553 binding constants that were measured, or follow from measured constants, ωB97M-V's values with 12 outer waters were 2.5 powers of ten off on average (50% of their mean size), with a mean error of +1.8. The other methods' average misses were: PBE0-D3(BJ) 3.3, r²SCAN-D4 2.9, CCSD(T) 2.5 (on 131). Between like-charged cases that differ only in the ion or the ligand, the 2741 changes were off by 67% of their measured mean size, and 92% of the 1754 of a power of ten or more had the right sign. Within one oxidation state, the 2708 changes were off by 67% of their measured mean size, and 92% of the 1736 of a power of ten or more had the right sign. The check of ωB97M-V, whose marks were 2 powers of ten, 50% and 85%, was missed. For the 270 with a ligand that we class, like this one, as binding by one donor, the mean error was +0.3, with a standard deviation of 1.9. For the 47 with this case's charges, the mean error was +0.0, with a standard deviation of 2.1. For the 27 with this ligand, the mean error was +0.6, with a standard deviation of 1.5. Too few have this ion to give an error for those.", "scatter": "Independent searches of one solute's outer waters scatter by about 6 kJ/mol, which here is a standard deviation of about 1.5 in the value.", "log₁₀ K of binding": {"ωB97M-V": 3.6, "PBE0-D3(BJ)": 2.6, "r²SCAN-D4": 4.0}, "agreement": "The 3 methods agree in sign, and span 1.4, or 39% of ωB97M-V's value. They share the structures and the model of the water, whose errors aren't in that spread."}, {"model": "with no outer waters", "equation": "[Ru(NO₃)₂(H₂O)₄]⁺ + NO₃⁻ ⇌ [Ru(NO₃)₃(H₂O)₃] + H₂O", "known_error": "Against 553 binding constants that were measured, or follow from measured constants, ωB97M-V's values with no outer waters were 9.3 powers of ten off on average (185% of their mean size), with a mean error of +9.3. The other methods' average misses were: PBE0-D3(BJ) 10.0, r²SCAN-D4 10.1, LC-ωPBE-D3(BJ) 10.4, CCSD(T) 9.1 (on 188). Between like-charged cases that differ only in the ion or the ligand, the 2741 changes were off by 121% of their measured mean size, and 93% of the 1754 of a power of ten or more had the right sign. Within one oxidation state, the 2708 changes were off by 120% of their measured mean size, and 93% of the 1736 of a power of ten or more had the right sign. The check of ωB97M-V, whose marks were 2 powers of ten, 50% and 85%, was missed. For the 270 with a ligand that we class, like this one, as binding by one donor, the mean error was +6.9, with a standard deviation of 5.1. For the 47 with this case's charges, the mean error was +7.4, with a standard deviation of 4.2. For the 27 with this ligand, the mean error was +2.0, with a standard deviation of 1.7. Too few have this ion to give an error for those.", "log₁₀ K of binding": {"ωB97M-V": 3.9, "PBE0-D3(BJ)": 3.5, "r²SCAN-D4": 5.1, "LC-ωPBE-D3(BJ)": 2.8}, "agreement": "The 4 methods agree in sign, and span 2.3, or 59% of ωB97M-V's value. They share the structures and the model of the water, whose errors aren't in that spread.", "in_another_continuum": {"ωB97M-V in C-PCM": 7.5}}], "free_energy's_parts_kJ_per_mol": {"ωB97M-V energy in a vacuum": -548.3, "ωB97M-V SMD solvation": 513.6, "B3LYP-D4 nuclear motion, with spin and symmetry": 12.6, "total with no outer waters": -22.1, "ωB97M-V change to the model with outer waters": 1.7, "total with 12 outer waters": -20.5}, "species": [{"species": "[Ru(NO₃)₂(H₂O)₄]⁺", "spin": "doublet", "spins_tried": ["doublet"], "ωB97M-V_⟨S²⟩": 0.753, "coordination_number": 6, "shape": "octahedral", "opposite_each_other": ["H₂O and H₂O", "H₂O and O of NO₃", "H₂O and O of NO₃"], "bonds_to_the_centre": [{"donor": "O of NO₃", "B3LYP-D4_lengths_Å": [2.003, 2.003], "ωB97M-V_bond_orders": [0.48, 0.48]}, {"donor": "H₂O", "B3LYP-D4_lengths_Å": [2.047, 2.047, 2.096, 2.096], "ωB97M-V_bond_orders": [0.37, 0.37, 0.34, 0.34]}], "ωB97M-V_charges_e": {"Ru": 1.39, "NO₃, on average": -0.62, "H₂O, on average": 0.21}, "ωB97M-V_spin_on_the_centre": 0.9, "most_positive_proton": {"on": "O", "ωB97M-V_charge_e": 0.456, "B3LYP-D4_bond_length_Å": 0.974}, "ωB97M-V_levels_eV": {"highest filled": -10.319, "lowest empty": -1.771}, "ωB97M-V_dipole_D": 21.08, "ωB97M-V_SMD_solvation_energy_kJ_per_mol": -417.8, "B3LYP-D4_zero_point_energy_kJ_per_mol": 358.0, "symmetry_number": 2, "searched": {"relaxations by the learned potential": 1056, "constitutions ranked by DFT": 40, "forms that DFT began to relax": 16}, "other_forms": [{"form": "[Ru(NO₃)₂(H₂O)₃]⁺", "spin": "doublet", "shape": "octahedral", "donors": {"O of NO₃": 3, "H₂O": 3}, "free_energy_above_it_with_no_outer_waters_kJ_per_mol": {"ωB97M-V": 23.0, "PBE0-D3(BJ)": 21.5, "r²SCAN-D4": 18.4, "LC-ωPBE-D3(BJ)": 22.8}}], "its_clusters_with_outer_waters": [{"hydrogen_bonds_given_to_the_outer_waters": 6, "hydrogen_bonds_taken_from_them": 2, "ωB97M-V_charge_on_them_e": 0.55, "B3LYP-D4_bonds_to_the_centre_Å": {"O of NO₃": [2.038, 2.041], "H₂O": [2.011, 2.021, 2.091, 2.106]}, "ωB97M-V_chemical_potential_less_that_with_no_outer_waters_kJ_per_mol": -45.3}]}, {"species": "NO₃⁻", "spin": "singlet", "ωB97M-V_most_negative_donor's_charge_e": -0.6, "ωB97M-V_levels_eV": {"highest filled": -9.76, "lowest empty": 1.329}, "ωB97M-V_dipole_D": 0.0, "ωB97M-V_SMD_solvation_energy_kJ_per_mol": -255.6, "B3LYP-D4_zero_point_energy_kJ_per_mol": 36.6, "symmetry_number": 6, "searched": {"relaxations by the learned potential": 132, "constitutions ranked by DFT": 1, "forms that DFT began to relax": 1}, "its_clusters_with_outer_waters": [{"hydrogen_bonds_given_to_the_outer_waters": 0, "hydrogen_bonds_taken_from_them": 5, "ωB97M-V_charge_on_them_e": -0.22, "ωB97M-V_chemical_potential_less_that_with_no_outer_waters_kJ_per_mol": 8.0}, {"hydrogen_bonds_given_to_the_outer_waters": 0, "hydrogen_bonds_taken_from_them": 5, "ωB97M-V_charge_on_them_e": -0.22, "ωB97M-V_chemical_potential_less_that_with_no_outer_waters_kJ_per_mol": 6.3}, {"hydrogen_bonds_given_to_the_outer_waters": 0, "hydrogen_bonds_taken_from_them": 6, "ωB97M-V_charge_on_them_e": -0.24, "ωB97M-V_chemical_potential_less_that_with_no_outer_waters_kJ_per_mol": 8.5}]}, {"species": "[Ru(NO₃)₃(H₂O)₃]", "spin": "doublet", "spins_tried": ["doublet"], "ωB97M-V_⟨S²⟩": 0.753, "coordination_number": 6, "shape": "octahedral", "opposite_each_other": ["H₂O and H₂O", "H₂O and O of NO₃", "O of NO₃ and O of NO₃"], "bonds_to_the_centre": [{"donor": "O of NO₃", "B3LYP-D4_lengths_Å": [2.011, 2.02, 2.023], "ωB97M-V_bond_orders": [0.46, 0.44, 0.43]}, {"donor": "H₂O", "B3LYP-D4_lengths_Å": [2.059, 2.086, 2.096], "ωB97M-V_bond_orders": [0.36, 0.35, 0.34]}], "ωB97M-V_charges_e": {"Ru": 1.37, "NO₃, on average": -0.65, "H₂O, on average": 0.19}, "ωB97M-V_spin_on_the_centre": 0.9, "most_positive_proton": {"on": "O", "ωB97M-V_charge_e": 0.454, "B3LYP-D4_bond_length_Å": 0.974}, "ωB97M-V_levels_eV": {"highest filled": -10.199, "lowest empty": -1.708}, "ωB97M-V_dipole_D": 12.46, "ωB97M-V_SMD_solvation_energy_kJ_per_mol": -129.0, "B3LYP-D4_zero_point_energy_kJ_per_mol": 332.4, "symmetry_number": 2, "searched": {"relaxations by the learned potential": 308, "constitutions ranked by DFT": 17, "forms that DFT began to relax": 9}, "B3LYP-D4_harmonic_wavenumbers_cm⁻¹": "30 39 45 53 63 86 89 134 155 166 169 176 184 189 218 227 240 247 254 303 319 324 334 402 417 432 451 533 712 724 738 743 759 785 787 795 801 804 809 811 835 872 989 992 1022 1294 1300 1323 1502 1542 1548 1581 1589 1590 3572 3577 3658 3699 3756 3778", "B3LYP-D4_atoms_Å": "Ru 0.000 0.000 0.000; O -1.105 -1.665 0.228; N -2.375 -1.800 -0.083; O -3.013 -0.835 -0.501; O -2.848 -2.915 0.068; O -0.012 0.303 2.000; N 0.397 -0.535 2.927; O 0.967 -1.576 2.605; O 0.175 -0.210 4.082; O -0.228 -0.005 -2.007; N 0.061 -0.998 -2.819; O -0.223 -0.830 -3.995; O 0.582 -2.020 -2.377; O 1.286 1.599 -0.169; O 1.653 -1.273 0.012; O -1.556 1.402 -0.082; H -1.680 1.903 0.743; H 1.018 2.308 -0.781; H 1.666 -1.730 0.879; H 2.214 1.379 -0.367; H -2.384 0.896 -0.228; H 1.524 -1.945 -0.688", "its_clusters_with_outer_waters": [{"hydrogen_bonds_given_to_the_outer_waters": 5, "hydrogen_bonds_taken_from_them": 5, "ωB97M-V_charge_on_them_e": 0.31, "B3LYP-D4_bonds_to_the_centre_Å": {"O of NO₃": [2.024, 2.037, 2.064], "H₂O": [2.031, 2.063, 2.075]}, "ωB97M-V_chemical_potential_less_that_with_no_outer_waters_kJ_per_mol": -45.0}], "the_first_cluster's_B3LYP-D4_atoms_Å": "Ru 0.000 0.000 0.000; O -0.951 -1.823 -0.176; N -2.111 -2.124 0.297; O -2.833 -1.253 0.792; O -2.450 -3.308 0.222; O -0.264 0.258 1.990; N -0.239 -0.702 2.900; O -0.110 -1.863 2.548; O -0.349 -0.333 4.062; O 0.265 0.087 -2.018; N 0.720 -0.886 -2.773; O 0.850 -0.609 -3.970; O 0.996 -1.965 -2.289; O 1.100 1.759 0.065; O 1.749 -0.979 0.330; O -1.755 1.047 -0.281; H -1.796 1.997 0.056; H 0.724 2.492 -0.511; H 1.781 -1.988 0.237; H 2.014 1.559 -0.279; H -2.471 0.543 0.151; H 2.500 -0.553 -0.166; O -0.484 -4.658 -3.651; H -0.610 -5.515 -4.084; H 0.102 -4.144 -4.258; O 2.469 4.122 -2.706; H 3.177 4.422 -2.115; H 1.662 4.108 -2.147; O -0.520 2.949 2.905; H 0.360 3.353 2.952; H -0.353 2.007 2.693; O 0.062 3.715 -1.379; H -0.396 3.256 -2.128; H -0.643 3.908 -0.722; O 3.367 0.721 -0.885; H 4.260 0.996 -0.567; H 3.317 0.936 -1.852; O 1.065 -3.134 -5.377; H 1.081 -2.249 -4.961; H 1.992 -3.421 -5.379; O 1.923 -3.564 0.173; H 1.140 -4.025 -0.233; H 2.005 -3.936 1.064; O -0.205 -4.847 -0.910; H -0.261 -4.759 -1.891; H -0.984 -4.367 -0.569; O -0.976 2.247 -3.417; H -1.938 2.133 -3.380; H -0.613 1.420 -3.042; O -1.805 3.516 0.618; H -2.674 3.915 0.778; H -1.364 3.422 1.506; O 5.829 1.438 0.094; H 5.776 2.223 0.661; H 6.471 1.679 -0.594; O 3.059 1.532 -3.465; H 2.797 2.461 -3.250; H 2.273 1.124 -3.862"}], "run_times": ["a search by a learned potential (OrbMol-v2, with a cheap continuum), with single points by B3LYP-D4 in C-PCM water in PySCF, 2 runs (21 to 24 atoms): 345 to 419 s each on 16 vCPUs (AMD EPYC).", "relaxation of the likeliest forms by B3LYP-D4 in C-PCM water, in PySCF, 3 runs (21 to 25 atoms): 822 to 2,280 s each on 16 vCPUs (AMD EPYC, Intel Xeon).", "a search by a learned potential (OrbMol-v2, with a cheap continuum), with single points and forces by B3LYP-D4 in C-PCM water in PySCF, 3 runs (24 to 25 atoms): 595 to 1,356 s each on 16 vCPUs (AMD EPYC).", "relaxation of the likeliest forms by B3LYP-D4 in C-PCM water, in PySCF (18 atoms): 463 s on 8 vCPUs (AMD EPYC).", "a search by a learned potential (OrbMol-v2, with a cheap continuum), with single points by B3LYP-D4 in C-PCM water in PySCF, 2 runs (3 to 4 atoms): 18 to 36 s each on 8 vCPUs (AMD EPYC).", "relaxation of the likeliest forms by B3LYP-D4 in C-PCM water, in PySCF, 2 runs (3 to 4 atoms): 17 to 21 s each on 4 vCPUs (AMD EPYC).", "vibrations by B3LYP-D4 in C-PCM water, in PySCF, 2 runs (3 to 4 atoms): 5 to 14 s each on 4 vCPUs (AMD EPYC, Intel Xeon).", "def2-TZVPD single points in PySCF, in four functionals in SMD water, and in ωB97M-V also in C-PCM and a vacuum, 7 runs (3 to 21 atoms): 11 to 2,426 s each on 4 vCPUs (AMD EPYC, Intel Xeon).", "vibrations by B3LYP-D4 in C-PCM water, in PySCF, 3 runs (18 to 22 atoms): 511 to 1,313 s each on 16 vCPUs (AMD EPYC).", "a search of outer waters by a learned potential (OrbMol-v2, with a cheap continuum), 5 runs (40 to 58 atoms): 620 to 1,275 s each on 32 vCPUs (AMD EPYC, Intel Xeon).", "relaxation with outer waters by B3LYP-D4 in C-PCM water, in PySCF, 2 runs (57 to 58 atoms): 1,659 to 2,087 s each on 32 vCPUs (AMD EPYC, Intel Xeon).", "vibrations with outer waters by B3LYP-D4 in C-PCM water, in PySCF, 13 runs (40 to 58 atoms): 1,091 to 5,337 s each on 32 vCPUs (AMD EPYC, Intel Xeon).", "def2-TZVPD single points in PySCF, in three functionals in SMD water, 2 runs (57 to 58 atoms): 1,705 to 1,716 s each on 32 vCPUs (AMD EPYC, Intel Xeon).", "relaxation with outer waters by B3LYP-D4 in C-PCM water, in PySCF, 3 runs (40 atoms): 320 to 703 s each on 16 vCPUs (AMD EPYC, Intel Xeon).", "def2-TZVPD single points in PySCF, in three functionals in SMD water, 3 runs (40 atoms): 1,095 to 1,129 s each on 8 vCPUs (Intel Xeon).", "def2-TZVPD single points in PySCF, in four functionals in SMD water, and in ωB97M-V also in C-PCM and a vacuum, 4 runs (22 atoms): 1,125 to 1,465 s each on 8 vCPUs (AMD EPYC, Intel Xeon)."]}